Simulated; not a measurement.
{"formula": "C12H11FO4S", "space_group": "P-1", "property": "electric field gradients and quadrupole couplings", "method": {"name": "r²SCAN+rVV10", "program": "dft", "known_error": "In our tests on 74 crystals, 83 quadrupole couplings of various elements lay typically 10% from the measured ones, and within 25% four times in five, though small ones can be far off."}, "notes": ["The gradients are for atoms at rest. Vzz is the tensor's principal value of largest size. A coupling is the size of eQVzz/h, for the isotope's tabulated quadrupole moment Q (Stone, IAEA, INDC(NDS)-0833, 2021). A site's number counts its element's sites in the structure's order.", "Our tests had no ²H. Where water or a CH₃, NH₃ or NH₄ group turns, a measured coupling is an average, and can be far smaller.", "The remaining notes are on the crystal's structure and ground state.", "In a crystal of molecules, the gap in r²SCAN+rVV10 was typically 35 to 45% narrower than by G₀W₀ in our tests."], "caution": "Some of these results are doubtful; see the notes after them.", "values": {"sites": {"C1": {"Vzz_1e21_V_per_m2": 2.0, "asymmetry": 0.39}, "C2": {"Vzz_1e21_V_per_m2": 2.16, "asymmetry": 0.27}, "C3": {"Vzz_1e21_V_per_m2": 2.22, "asymmetry": 0.2}, "C4": {"Vzz_1e21_V_per_m2": -4.24, "asymmetry": 0.96}, "C5": {"Vzz_1e21_V_per_m2": 1.89, "asymmetry": 0.57}, "C6": {"Vzz_1e21_V_per_m2": 2.35, "asymmetry": 0.2}, "C7": {"Vzz_1e21_V_per_m2": -3.32, "asymmetry": 0.95}, "C8": {"Vzz_1e21_V_per_m2": 1.06, "asymmetry": 0.75}, "C9": {"Vzz_1e21_V_per_m2": -3.43, "asymmetry": 0.48}, "C10": {"Vzz_1e21_V_per_m2": 3.48, "asymmetry": 0.97}, "C11": {"Vzz_1e21_V_per_m2": 5.12, "asymmetry": 0.02}, "C12": {"Vzz_1e21_V_per_m2": 1.44, "asymmetry": 0.86}, "H1": {"Vzz_1e21_V_per_m2": 2.8, "asymmetry": 0.02, "isotope": "2H", "quadrupole_coupling_size_MHz": 0.194, "highest_NQR_line_MHz": 0.146}, "H2": {"Vzz_1e21_V_per_m2": 2.83, "asymmetry": 0.08, "isotope": "2H", "quadrupole_coupling_size_MHz": 0.196, "highest_NQR_line_MHz": 0.151}, "H3": {"Vzz_1e21_V_per_m2": 2.71, "asymmetry": 0.03, "isotope": "2H", "quadrupole_coupling_size_MHz": 0.187, "highest_NQR_line_MHz": 0.142}, "H4": {"Vzz_1e21_V_per_m2": 2.7, "asymmetry": 0.07, "isotope": "2H", "quadrupole_coupling_size_MHz": 0.187, "highest_NQR_line_MHz": 0.143}, "H5": {"Vzz_1e21_V_per_m2": 2.77, "asymmetry": 0.04, "isotope": "2H", "quadrupole_coupling_size_MHz": 0.191, "highest_NQR_line_MHz": 0.146}, "H6": {"Vzz_1e21_V_per_m2": 2.86, "asymmetry": 0.07, "isotope": "2H", "quadrupole_coupling_size_MHz": 0.197, "highest_NQR_line_MHz": 0.151}, "H7": {"Vzz_1e21_V_per_m2": 2.76, "asymmetry": 0.09, "isotope": "2H", "quadrupole_coupling_size_MHz": 0.191, "highest_NQR_line_MHz": 0.148}, "H8": {"Vzz_1e21_V_per_m2": 2.81, "asymmetry": 0.09, "isotope": "2H", "quadrupole_coupling_size_MHz": 0.194, "highest_NQR_line_MHz": 0.15}, "H9": {"Vzz_1e21_V_per_m2": 2.38, "asymmetry": 0.05, "isotope": "2H", "quadrupole_coupling_size_MHz": 0.165, "highest_NQR_line_MHz": 0.126}, "H10": {"Vzz_1e21_V_per_m2": 2.75, "asymmetry": 0.08, "isotope": "2H", "quadrupole_coupling_size_MHz": 0.19, "highest_NQR_line_MHz": 0.146}, "H11": {"Vzz_1e21_V_per_m2": 2.69, "asymmetry": 0.07, "isotope": "2H", "quadrupole_coupling_size_MHz": 0.186, "highest_NQR_line_MHz": 0.143}, "O1": {"Vzz_1e21_V_per_m2": 16.5, "asymmetry": 0.27, "Vzz_axis": "towards a neighbouring S", "isotope": "17O", "quadrupole_coupling_size_MHz": 10.2, "highest_NQR_line_MHz": 3.02}, "O2": {"Vzz_1e21_V_per_m2": -14.9, "asymmetry": 0.02, "Vzz_axis": "at 89° to its shortest bond (to C)", "isotope": "17O", "quadrupole_coupling_size_MHz": 9.24, "highest_NQR_line_MHz": 2.77}, "O3": {"Vzz_1e21_V_per_m2": 14.2, "asymmetry": 0.34, "Vzz_axis": "at 36° to its shortest bond (to C)", "isotope": "17O", "quadrupole_coupling_size_MHz": 8.8, "highest_NQR_line_MHz": 2.58}, "O4": {"Vzz_1e21_V_per_m2": 15.5, "asymmetry": 0.39, "Vzz_axis": "at 34° to its shortest bond (to C)", "isotope": "17O", "quadrupole_coupling_size_MHz": 9.6, "highest_NQR_line_MHz": 2.8}, "S": {"Vzz_1e21_V_per_m2": -20.1, "asymmetry": 0.23, "isotope": "33S", "quadrupole_coupling_size_MHz": 33.7, "highest_NQR_line_MHz": 17.0}, "F": {"Vzz_1e21_V_per_m2": 27.5, "asymmetry": 0.16}}}, "structure": {"cell": {"a": 7.888, "b": 8.302, "c": 10.321, "alpha": 75.28, "beta": 80.39, "gamma": 65.34}, "sites": [["C", "2i", 0.0032, 0.1292, 0.2156], ["C", "2i", 0.0156, 0.7052, 0.0188], ["C", "2i", 0.0187, 0.7207, 0.4446], ["C", "2i", 0.0602, 0.2342, 0.1057], ["C", "2i", 0.1377, 0.9205, 0.8041], ["C", "2i", 0.1581, 0.7525, 0.0378], ["C", "2i", 0.2139, 0.8605, 0.9292], ["C", "2i", 0.2361, 0.0272, 0.7231], ["C", "2i", 0.3598, 0.0257, 0.8016], ["C", "2i", 0.4105, 0.3151, 0.7261], ["C", "2i", 0.4835, 0.573, 0.656], ["C", "2i", 0.4955, 0.1118, 0.774], ["H", "2i", 0.0371, 0.6287, 0.3796], ["H", "2i", 0.0388, 0.3758, 0.9002], ["H", "2i", 0.05, 0.6462, 0.5471], ["H", "2i", 0.0658, 0.089, 0.3106], ["H", "2i", 0.105, 0.7988, 0.4081], ["H", "2i", 0.2202, 0.7092, 0.1332], ["H", "2i", 0.4026, 0.6404, 0.7372], ["H", "2i", 0.3897, 0.4013, 0.3733], ["H", "2i", 0.3995, 0.9409, 0.3059], ["H", "2i", 0.3975, 0.6203, 0.571], ["H", "2i", 0.4296, 0.9207, 0.1369], ["O", "2i", 0.2404, 0.9847, 0.4801], ["O", "2i", 0.2475, 0.4087, 0.7083], ["O", "2i", 0.3487, 0.9256, 0.9274], ["O", "2i", 0.4549, 0.6208, 0.2978], ["S", "2i", 0.2242, 0.1279, 0.5518], ["F", "2i", 0.2008, 0.2808, 0.1195]], "relaxed_in": "r²SCAN+rVV10", "starting_structure": "a measured one from the Crystallography Open Database"}, "ground_state": {"method": "r²SCAN+rVV10", "program": "dft", "energy_above_hull_meV_per_atom": 271, "magnetic_order": "none"}, "notes_on_the_results": {"notes": ["By Löwdin's projections, O1's p orbital along the axis of Vzz holds 1.37 electrons, and the two across it 1.81 each on average; O2's p orbital along the axis of Vzz holds 1.81 electrons, and the two across it 1.48 each on average; O4's p orbital along the axis of Vzz holds 1.27 electrons, and the two across it 1.71 each on average. These counts move charge from anions to cations, so they compare only between sites with like neighbours, and to about 0.03 electron. In our tests such counts followed large changes of a gradient, but not always those of about 10%.", "Where the asymmetry is near 1, Vzz's sign and axis say little."]}, "run_times": {"this_property": ["r²SCAN+rVV10 single point with electric field gradients (58 atoms, 80 k-points): 20 s on 16 vCPUs (AMD EPYC).", "r²SCAN+rVV10 single point (58 atoms, 80 k-points): 50 s on 16 vCPUs (Intel Xeon).", "Together these used 19 vCPU-minutes."]}}